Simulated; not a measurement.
{"formula": "In3AsSe3", "space_group": "Cm", "property": "surface energy and band edges", "of": {"face": "(2 0 -1)", "terminations": ["Se, with In at 0.71 Å beneath it as cut", "In, with As at 0.18 Å beneath it as cut"]}, "method": {"name": "r²SCAN+rVV10 on a slab, with HSE06 for the band edges that are marked so", "program": "dft", "known_error": "We haven't tested such a face's values against measurement."}, "notes": ["The surface stress is rough: in our test on one face of a metal, it went from 0.8 to 1.9 N/m with the mesh and the thickness.", "The cut breaks 2.7 In–As (2.63 Å) and 2.7 In–Se (2.66 Å) bonds per nm², for the two new faces together.", "The slab's two sides differ, so its energy and stress are their means, and any pair of numbers is in the order of the terminations.", "The slab is bare and stoichiometric. A learned potential (PET-OMat) chose its cut and starting positions, from which r²SCAN+rVV10 relaxed it, with its middle held. A reconstruction may have been missed."], "caution": "Some of these results are doubtful; see the notes after them.", "values": {"mean_surface_energy_J_per_m2": 0.57, "ionisation_energy_eV": null, "electron_affinity_eV": null, "mean_tensile_surface_stress_averaged_over_directions_N_per_m": 0.3, "outer_atoms_move_out_from_slab_middle_A": [{"Se": -0.02}, {"In": -0.43}]}, "structure": {"cell": {"a": 13.842, "b": 4.151, "c": 7.222, "beta": 100.05}, "sites": [["In", "2a", 0, 0, 0], ["In", "2a", 0.2285, 0, 0.7639], ["In", "2a", 0.488, 0, 0.4961], ["As", "2a", 0.4215, 0, 0.8107], ["Se", "2a", 0.1847, 0, 0.0887], ["Se", "2a", 0.6791, 0, 0.5337], ["Se", "2a", 0.9121, 0, 0.2988]], "relaxed_in": "r²SCAN+rVV10", "starting_structure": "a calculated one from the Materials Project", "slab": {"atoms": 28, "thickness_A": 21.7, "surface_cell": {"a": 4.15, "b": 9.32, "gamma": 77.1}}}, "ground_state": {"method": "r²SCAN+rVV10", "program": "dft", "energy_above_hull_meV_per_atom": 18, "magnetic_order": "none"}, "notes_on_the_results": {"notes": ["Once relaxed, the slab seems to have an electric field inside, which tilts its levels from one face to the other. So its levels are unreliable, and aren't given as values.", "The slab has next to no gap, because its faces have states of their own or charge passes between them. Moments or a larger reconstruction could open a gap and lower the energy.", "The remaining notes are on the crystal's structure and ground state.", "In r²SCAN+rVV10, a gap as narrow as this crystal's is often half the real one, or less."]}, "run_times": {"this_property": ["The learned potential PET-OMat, first guess at the structure, which DFT may not use (7 atoms): 7 s on 4 vCPUs (AMD EPYC).", "The learned potential PET-OMat, screening and relaxations of candidate slabs, 3 runs (at most 128 atoms): from 34 s (1 face) to 3.7 min (15 faces) on 16 vCPUs (Intel Xeon), summing to 5.4 min.", "r²SCAN+rVV10 relaxation in a fixed cell, 6 runs (cell with vacuum): from 47 s (21 atoms, 18 k-points, 5 steps) to 2.5 min (56 atoms, 8 k-points, 7 steps) on 16 vCPUs (AMD EPYC), summing to 7.4 min.", "r²SCAN+rVV10 single point, 17 runs: from 12 s (7 atoms, 204 k-points) to 5.0 min (42 atoms, 56 k-points, cell with vacuum) on 16 vCPUs (AMD EPYC), summing to 21 min.", "r²SCAN+rVV10 single point, 2 runs (7 atoms): 24 s (140 k-points) and 35 s (196 k-points) on 4 vCPUs (AMD EPYC).", "r²SCAN+rVV10 single point with band energies, 2 runs (cell with vacuum): 2.8 min (56 atoms, 12 k-points, bands at 17 k-points) and 3.1 min (28 atoms, 84 k-points, bands at 24 k-points) on 16 vCPUs (AMD EPYC).", "r²SCAN+rVV10 single point with band energies, 2 runs (7 atoms, bands at 1 k-point): 15 s (80 k-points) and 15 s (96 k-points) on 4 vCPUs (AMD EPYC).", "HSE06 single point with band energies (7 atoms, 80 k-points, bands at 1 k-point): 43 s on 16 vCPUs (Intel Xeon).", "HSE06 single point (21 atoms, 15 k-points, cell with vacuum): 18 min on 16 vCPUs (AMD EPYC).", "Together these used 16 vCPU-hours.", "These runs were for 4 cuts of its faces together."]}}